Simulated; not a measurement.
{"formula": "CaNb2O6", "space_group": "Pbcn", "property": "a calculation that gave no result", "of": "the gap in a hybrid that is tuned to an exact condition in this crystal", "method": {"name": "an optimally tuned hybrid, starting from the crystal as relaxed in r²SCAN", "program": "Our DFT code; Quantum ESPRESSO 7.5 and the patched development version 8.0dev_s227 for the tuning; Wannier90 4.0.3", "in_general": "It is a PBE-based variant of Wing et al.'s hybrid (arXiv:2012.03278). Exact exchange has a share 1/ε∞ at long range. At short range it is tuned until removing an electron from a valence Wannier function costs its level's depth. Elements beyond Ni bring spin–orbit coupling. On 16 simple solids' measured cells, ours missed measured gaps by 0.13 eV on average, 0.4 at worst, allowing for omitted zero-point motion. Quantum ESPRESSO gives the energies, Wannier90 the function, pydefect the images' term and our DFT code the bands. Our own scripts find the share and the function's level and spread, and take spin–orbit coupling and off-mesh edges from a simpler hybrid."}, "notes": ["Its times may leave out other runs that it had begun."], "structure": {"cell": {"a": 15.001, "b": 5.784, "c": 5.218}, "sites": [["Ca", "4c", 0, 0.2221, 0.25], ["Nb", "8d", 0.1651, 0.3138, 0.7009], ["O", "8d", 0.0884, 0.0986, 0.5954], ["O", "8d", 0.0997, 0.4304, 0.9916], ["O", "8d", 0.243, 0.3599, 0.3766]], "relaxed_in": "r²SCAN", "starting_structure": "a measured one from the Crystallography Open Database"}, "notes_on_the_results": {"notes": ["The electrons did not reach self-consistency in the tuning's supercell."]}, "run_times": {"this_calculation": ["Our DFT code, r²SCAN DFPT permittivity and Born charges with their ground state (36 atoms, 24 k-points, 96-point k-mesh for the field's response in a reduced basis): 5.3 min on 16 vCPUs (AMD EPYC)."]}}